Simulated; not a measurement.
{"material": "amorphous Ti₃₈Nb₂₂Pb₂₂La₁₈ oxide", "family": "optical oxide films and glasses", "design": {"base": "Ti", "second": "Nb", "second_percent": 22, "third": "Pb", "third_percent": 22, "fourth": "La", "fourth_percent": 18}, "nominal_atomic_percent": {"La": 6.43, "Nb": 7.86, "O": 64.29, "Pb": 7.86, "Ti": 13.57}, "method": "The learned potential PET-MAD-S 1.6 cooled 6 melts of about 99 atoms (starting temperature 3200 to 4400 K) at 70 to 96 K/ps, with its pressure corrected to DFT's, to 45% of their starting temperature, and then to 300 K in a few ps. r²SCAN+rVV10 then relaxed each glass's atoms and volume at 0 K. Springs kept the hot anions from pairing. So fast a quench leaves more disorder than a real glass has, and the composition may really crystallise or unmix. VASP then calculated the cells in r²SCAN+rVV10 at one k-point, without spin. A cell counts as relaxed if no force is over 0.15 eV/Å. A learned potential proposes how the ions follow a strain or a field, and directions in which it slides are pinned. That can leave one cell's modulus a fifth too high. The moduli are Voigt's averages, an upper bound. Neighbours are counted within 1.32 times the cation's usual distance to its three nearest anions, and their means are over the cations. The mean bond length averages each kind of bond's median. The formation energy is from the elements' crystals and molecules, whose runs had their own cutoff and k-meshes, with no correction. The electrons' responses are plain r²SCAN's. The spectrum is of independent electrons on a finer mesh, with the empty bands raised by HSE06's shift. Tauc's line is fitted where α is 30,000 to 200,000 per cm, and no gap is given where it ends well below the cells' lowest transitions. The index is at 633 nm, from ε∞ in a finite field, with that spectrum's dispersion.", "check_against_measurements": {"summary": "Against measurements on dense films and bulk glasses of oxides and oxynitrides, this method's mean error, and its root-mean-square error in a change, were: density 1% low and 5% (45 cases); Young's modulus 18% low and 21% (29 cases); index 1% high and 3% (34 cases); dielectric constant κ 3% low and 37% (76 cases); Tauc gap 13% low and 23% (31 cases, and 1 with no value). Over amorphous materials of all sorts, they were 1% high and 2% for 50 bond lengths, and 1% high and 13% for 53 coordination numbers. No formation energy or thermal conductivity was compared.", "properties": {"density": {"bar": "met", "least_change_taken_as_resolved": "12%"}, "Young's modulus": {"bar": "missed, with an error in a change of 21% (23% among films), against a bar of 11% and 64% for predicting no change", "least_change_taken_as_resolved": "26%"}, "refractive index": {"bar": "missed, with an error in a change of 4.1% among films, against a bar of 3.5% and 19% for predicting no change", "least_change_taken_as_resolved": "7%"}, "dielectric constant κ": {"bar": "missed, with an error in a change of 37% (45% among films), against a bar of 15% and 90% for predicting no change", "least_change_taken_as_resolved": "57%"}, "Tauc gap": {"bar": "missed, with an error in a change of 23%, against a bar of 9% and 39% for predicting no change", "least_change_taken_as_resolved": "26%"}, "mean bond length": {"bar": "missed, with an error in a change of 2.7% among films, against a bar of 2% and 22% for predicting no change", "least_change_taken_as_resolved": "4%"}, "mean coordination number": {"bar": "missed, with an error in a change of 13% (15% among films), against a bar of 10% and 69% for predicting no change", "least_change_taken_as_resolved": "17%"}}}, "density_g_per_cm3": {"mean": 5.612, "standard_error": 0.049, "cells": 6}, "youngs_modulus_gpa": {"mean": 70.233, "standard_error": 3.591, "cells": 6}, "refractive_index": {"mean": 2.248, "standard_error": 0.015, "cells": 4}, "static_dielectric_constant": {"mean": 25.19, "standard_error": 1.15, "cells": 4}, "tauc_gap_ev": {"mean": 3.811, "standard_error": 0.019, "cells": 4}, "mean_coordination": {"mean": 5.807, "standard_error": 0.03, "cells": 6}, "mean_bond_length_angstrom": {"mean": 2.19, "standard_error": 0.003, "cells": 6}, "formation_energy_ev_per_atom": {"mean": -2.991, "standard_error": 0.01, "cells": 6}, "reuss_lower_bound_on_youngs_modulus_gpa": 63.067, "neighbours": {"La": {"O": {"number": 7.842, "median_distance_angstrom": 2.521}}, "Nb": {"O": {"number": 5.717, "median_distance_angstrom": 1.954}}, "O": {"La": {"number": 0.782, "median_distance_angstrom": 2.521}, "Nb": {"number": 0.69, "median_distance_angstrom": 1.954}, "Pb": {"number": 0.682, "median_distance_angstrom": 2.503}, "Ti": {"number": 1.076, "median_distance_angstrom": 1.901}}, "Pb": {"O": {"number": 5.532, "median_distance_angstrom": 2.503}}, "Ti": {"O": {"number": 5.062, "median_distance_angstrom": 1.901}}}, "spectrum": {"note": "Near and below the gap it includes the defect states that so fast a quench leaves.", "photon_energy_ev": [2.8, 3.3, 3.8, 4.3, 4.8, 5.3, 5.8, 6.3, 6.8], "epsilon_2": [0.0, 0.0, 0.029, 0.554, 1.86, 3.769, 5.372, 5.97, 6.044]}, "notes_on_the_results": {"remarks": ["HSE06's highest filled and lowest empty levels at Γ, which may be a defect's, lie 3.60, 3.83, 3.63, 3.80 eV apart in the cells. It puts the six levels on each side of the gap 0.95 eV further apart, on average, than r²SCAN does.", "Tauc's line is fitted to the cells' mean r²SCAN spectrum of independent electrons, raised by that much, where α is 30,000 to 200,000 cm⁻¹. α first reaches 10,000 cm⁻¹ at 4.05 eV and 100,000 cm⁻¹ at 4.60 eV.", "The cells' own indices are 2.288, 2.218, 2.241, 2.246, and those cells' mean density is 5.654 g/cm³."]}, "run_times": ["melt and quench on the learned potential PET-MAD-S 1.6 (with VASP's single points, to correct its pressure), 6 runs (96 to 101 atoms): 8,736 to 11,378 s each on 4 vCPUs (AMD EPYC).", "r²SCAN+rVV10 relaxation in VASP, 6 runs (96 to 101 atoms): 814 to 2,013 s each on 16 vCPUs (AMD EPYC).", "r²SCAN response to a field in VASP, 4 runs (96 to 101 atoms): 3,837 to 5,270 s each on 16 vCPUs (AMD EPYC).", "r²SCAN response to a field in VASP (again, by damped steps, as the Born charges had missed their sum rule), 3 runs (96 to 101 atoms): 2,814 to 6,388 s each on 16 vCPUs (AMD EPYC).", "r²SCAN+rVV10 force constants in VASP, 4 runs (96 to 101 atoms): 652 to 1,597 s each on 16 vCPUs (AMD EPYC, Intel Xeon).", "r²SCAN+rVV10 elastic constants in VASP, 6 runs (96 to 101 atoms): 1,221 to 3,223 s each on 16 vCPUs (AMD EPYC).", "HSE06 levels in VASP, 4 runs (96 to 101 atoms): 249 to 753 s each on 16 vCPUs (AMD EPYC).", "r²SCAN optical spectrum in VASP, 4 runs (96 to 101 atoms): 990 to 1,821 s each on 16 vCPUs (AMD EPYC)."]}